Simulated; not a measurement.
{"formula": "BiVO4", "space_group": "Pbcn", "property": "point defect", "of": {"defect": "O vacancy", "site": ["O", "8d", 0.1467, 0.3076, 0.0436]}, "method": {"name": "HSE06 supercell at one k-point, with the atoms held where r²SCAN left them after a search in PBEsol, and corrected for its size", "program": "VASP 6.6.1, with our DFT code for the band gap and the permittivities, and pydefect 0.10.1 for the correction", "known_error": "Seven anion vacancies' levels were 0.5 eV from measured ones on average."}, "notes": ["In such a compound of Bi and V, HSE06's gap may be too wide as well as too narrow, and the levels' depths err with it.", "The remaining notes are on the crystal's structure and ground state.", "A real form can lie above another if it is made at high pressure or temperature. DFT can also misrank two forms, as r²SCAN puts rutile above anatase, and hcp Co above bcc.", "With spin–orbit coupling a gap in r²SCAN is usually too narrow, so it needn't be nearer the real one than the gap without."], "caution": "Some of these results are doubtful; see the notes after them.", "values": {"host_band_gap_eV": 3.73, "stable_charges": [2, 1, 0], "further_charges_may_be_stable": true, "transition_levels": [{"charges": "+2/+1", "above_valence_band_eV": 2.65, "below_conduction_band_eV": 1.08}, {"charges": "+1/0", "above_valence_band_eV": null, "below_conduction_band_eV": null}]}, "structure": {"cell": {"a": 5.023, "b": 11.979, "c": 5.307}, "sites": [["Bi", "4c", 0, 0.1148, 0.25], ["V", "4c", 0, 0.3935, 0.25], ["O", "8d", 0.1467, 0.3076, 0.0436], ["O", "8d", 0.2442, 0.0343, 0.9154]], "relaxed_in": "r²SCAN", "starting_structure": "a measured one from the Crystallography Open Database"}, "ground_state": {"method": "r²SCAN", "program": "our DFT code", "energy_above_hull_meV_per_atom": 8, "magnetic_order": "none"}, "notes_on_the_results": {"notes": ["Charges from +2 to 0 were calculated, in a supercell of 96 atoms whose images lie 10.6 Å apart. There, at one mean-value k-point, away from Γ, VASP relaxed six defect structures with PBEsol, and then, with r²SCAN, the best at each charge that the defect held. A relaxation stops, often at its first step in the second functional, once it is predicted to gain under 4 meV more in the first or 8 meV in the second, and that gain is counted. One that runs out of steps may have up to 50 meV left. The size correction (after Kumagai and Oba) uses a static permittivity taken as 34 to 189 by axis. In our DFT code's perturbation theory with r²SCAN a polar vibration is too near zero in frequency to fix the permittivity, and that vibration is taken as real and very soft. Of two sites it is on the one that is lowest at a charge of +2, by 0.62 eV in PBEsol. Its other charges were started only there, and on another site its levels may differ.", "VASP then ran HSE06 on three of the defect's structures and on the perfect cell, with the atoms held. Those are the states that were stable in r²SCAN or might become so, and the hybrid hasn't tested any other charge. The valence-band top is the perfect cell's highest level, moved by r²SCAN's step from its k-point to the true top, and the gap of 3.7 eV is HSE06's by our DFT code. These values leave out spin–orbit coupling, which narrows the ground state's gap by 0.16 eV.", "As the Fermi level rises through the gap, the defect's charge goes from +2 to +1, then 0. (+2/+1) lies 2.65 eV above the valence-band top and 1.08 eV below the conduction-band bottom. (+1/0) isn't settled: at a charge of 0, a further electron may well be held like the one before it, but this method can't show by how much. It isn't known whether the defect can turn negative.", "Counting from the valence-band top, the study from r²SCAN's energies, in the same gap, has (+2/+1) at 2.98 eV; (+1/0) unsettled at 3.66 eV. That study's energy at a charge of +1 isn't plain r²SCAN's, whose self-interaction tends to spread a carrier. The trapped electron's energy is taken from its orbital, as calculated in the same structure without that carrier.", "At a charge of +2, its nearest V (at first 1.67 Å away) moves about 0.75 Å outwards. At a charge of +1, with one unpaired electron and 85% of the atoms' spin on one V, its nearest V (at first 1.67 Å away) moves about 0.65 Å outwards.", "With self-interaction taken out, the study in r²SCAN traps an electron 0.75 eV from the conduction-band bottom, at a charge of +1. Methods can differ by half an eV or more on such a carrier, even on one structure.", "These further numbers aren't settled. By HSE06's own states, at +2, +1 and 0, (+1/0) lies 0.30 eV inside the conduction band.", "The remaining notes are on the crystal's structure and ground state.", "The crystal lies 8 meV per atom above another structure of this formula, one from the Materials Project in space group I4_1/a.", "Without spin–orbit coupling, a wide gap in r²SCAN of an oxide of Bi is typically within about 10% of the measured edge of absorption."]}, "run_times": {"this_property": ["Our DFT code, r²SCAN single point (24 atoms, 32 k-points): 13 s on 4 vCPUs (Intel Xeon 6975P-C).", "Our DFT code, HSE06 single point with band energies (24 atoms, 36 k-points, bands at 6 k-points): 3.5 min on 16 vCPUs (AMD EPYC).", "Our DFT code, r²SCAN single point with band energies (24 atoms, 64 k-points, bands at 4 k-points): 14 s on 4 vCPUs (AMD EPYC 9R45).", "Our DFT code, r²SCAN DFPT Γ-point phonons, permittivity and Born charges with their ground state (24 atoms, 48 k-points, further k-points of its own for the field's response): 6.5 min on 16 vCPUs (Intel Xeon).", "Our DFT code, r²SCAN DFPT Γ-point phonons with their ground state (24 atoms, 192 k-points): 4.4 min on 16 vCPUs (Intel Xeon).", "pydefect, finite-size charge corrections, 16 runs: 2 to 6 s each on 4 vCPUs, summing to 48 s.", "Its runs, timed or not, include those on the perfect crystal, and the semilocal search for the defect's structures."]}}